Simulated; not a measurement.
{"formula": "Mn3SnO8", "space_group": "P6_3mc", "property": "lattice thermal conductivity", "of": {"temperature_K": 600}, "method": {"name": "the phonons' Boltzmann equation with three-phonon, four-phonon and isotope scattering but none by spins, and wave-like tunnelling between branches, on forces from r²SCAN+U", "program": "The DFT code, phono3py 4.13 and FourPhonon 1.3, with our own scripts for the force constants", "known_error": "In our test of r²SCAN near 300 K on 44 crystals that are bonded in three dimensions, it lay typically 13% above single crystals' measured values and 50% above polycrystals', and one in ten was off by a factor of 2. None of those was a metal or a magnet, or held hydrogen."}, "notes": ["The conductivity is a mean over directions, for the perfect lattice as it is at 0 K, whether or not that survives to this temperature.", "The force constants were fitted to the forces in 58 randomly displaced supercells, with Born charges found by perturbation theory with PBEsol+U, on the crystal as relaxed in that, with a U of 3.9 eV on Mn.", "The forces are those of the ferromagnetic state that was calculated, at 0 K. Heat that the spins carry is left out, and so is their scattering of phonons. That scattering would lower the lattice's part, above all where the spins are disordered. In our test at 300 K, MnF₂, MnO and MnTe, and NiO and Fe₂O₃ with a U, came out at 0.7 to 1.4 times their measured conductivities, but Cr₂O₃ at 3.4 times.", "The strongest bonds set the cubic forces' share, which says little of a loosely held atom.", "The carriers' medians are weighted by the heat that each mode carries, and that of the free path needn't be the product of the other two. These medians follow whichever modes still carry the heat, so more scattering can raise them.", "Branches are counted from the lowest at each wavevector.", "The phonons' mesh has 245 wavevectors, and a listed mode's share of the heat is that of all its equivalent wavevectors together. The modes nearest Γ also stand for the longer waves that the mesh misses, so their shares, and those of the lowest frequencies, depend on the mesh.", "Tunnelling between branches is in the conductivity, and is left out of the shares of the heat and of the medians.", "The crystal is taken as perfectly ordered, and any mixing of its elements on one kind of site, as in a solid solution, would usually lower the conductivity, and greatly if their masses differ widely.", "An element's sites are numbered in the order in which the structure lists them.", "The heat capacity and the diffusivity too are the vibrations' alone.", "Wavevectors q are in the reciprocal axes of the conventional cell.", "The values leave out spin–orbit coupling.", "The remaining notes are on the crystal's structure and ground state.", "In our tests on oxides, the gap in r²SCAN with a U missed measured ones by 0.5 eV on average, and was about as often too wide as too narrow.", "r²SCAN+U can choose the wrong magnetic order, or give one to a crystal that really has none."], "values": {"conductivity_W_per_m_K": 12, "conductivity_by_axis_W_per_m_K": {"a": 13, "b": 13, "c": 9.6}, "isotopically_pure_conductivity_W_per_m_K": 12, "conductivity_in_100_nm_grains_W_per_m_K": 6.8, "conductivity_by_axis_within_one_100_nm_grain_W_per_m_K": {"a": 7.5, "b": 7.5, "c": 5.2}, "frequency_below_which_heat_is_carried_in_100_nm_grains_cm-1": {"50%": 94, "90%": 274}, "percent_of_heat_by_the_lowest_three_branches_in_100_nm_grains": 55, "lattice_thermal_diffusivity_mm2_per_s": 3.4, "isochoric_heat_capacity_MJ_per_m3_K": 3.42, "heat_carriers": {"median_free_path_nm": 58, "median_speed_km_per_s": 3.5, "median_lifetime_ps": 17, "percent_of_heat_capacity_that_carries_half_the_heat": 0.64}, "frequency_below_which_heat_is_carried_cm-1": {"50%": 79, "90%": 206}, "percent_of_heat_by_frequency_cm-1": {"0 to 50": 28, "50 to 100": 41, "100 to 150": 15, "150 to 200": 5, "200 to 250": 3, "250 to 300": 3, "300 to 350": 2, "over 350": 4}, "percent_of_heat_by_branch": {"1": 22, "2": 24, "3": 24, "4": 4, "5": 9, "6": 2, "7 to 72": 14}, "modes_that_carry_the_most_heat": [{"branch": 3, "at": "q = (1/7, 0, 0)", "equivalent_wavevectors": 6, "frequency_cm-1": 70, "speed_km_per_s": 6.9, "lifetime_ps": 26, "percent_of_heat": 8.2}, {"branch": 3, "at": "q = (1/7, 0, 1/5)", "equivalent_wavevectors": 12, "frequency_cm-1": 81, "speed_km_per_s": 6.5, "lifetime_ps": 18, "percent_of_heat": 8.1}, {"branch": 2, "at": "q = (1/7, 0, 0)", "equivalent_wavevectors": 6, "frequency_cm-1": 41, "speed_km_per_s": 4.0, "lifetime_ps": 48, "percent_of_heat": 5.4}, {"branch": 1, "at": "q = (1/7, 0, 1/5)", "equivalent_wavevectors": 12, "frequency_cm-1": 44, "speed_km_per_s": 3.5, "lifetime_ps": 38, "percent_of_heat": 5.2}, {"branch": 2, "at": "q = (1/7, 0, 1/5)", "equivalent_wavevectors": 12, "frequency_cm-1": 48, "speed_km_per_s": 3.9, "lifetime_ps": 31, "percent_of_heat": 5.1}, {"branch": 1, "at": "q = (1/7, 0, 0)", "equivalent_wavevectors": 6, "frequency_cm-1": 33, "speed_km_per_s": 3.5, "lifetime_ps": 55, "percent_of_heat": 4.6}, {"branch": 3, "at": "q = (0, 0, 1/5)", "equivalent_wavevectors": 2, "frequency_cm-1": 45, "speed_km_per_s": 6.2, "lifetime_ps": 51, "percent_of_heat": 3.3}, {"branch": 5, "at": "q = (1/7, 0, 2/5)", "equivalent_wavevectors": 12, "frequency_cm-1": 106, "speed_km_per_s": 5.6, "lifetime_ps": 9.5, "percent_of_heat": 2.5}], "heat_capacity_weighted_anharmonic_linewidth_percent_of_frequency": 1.3, "cubic_forces_at_classical_thermal_displacements_percent_of_harmonic": 18, "four_phonon_percent_of_heat_carrying_phonons_scattering": 4, "tunnelling_percent_of_conductivity": 4}, "structure": {"cell": {"a": 5.716, "c": 9.307}, "sites": [["Mn", "6c", 0.1676, 0.8324, 0], ["Sn", "2b", "1/3", "2/3", 0.2787], ["O", "2a", 0, 0, 0.1002], ["O", "2b", "1/3", "2/3", 0.8954], ["O", "6c", 0.1589, 0.8411, 0.3914], ["O", "6c", 0.483, 0.517, 0.1156]], "relaxed_in": "r²SCAN+U (U = 1.7 eV on Mn)", "starting_structure": "a calculated one from the Alexandria database"}, "ground_state": {"method": "r²SCAN+U", "program": "dft", "energy_above_hull_meV_per_atom": 65, "magnetic_order": "ferromagnetic"}, "notes_on_the_results": {"notes": ["The conductivity would be 4% higher without four-phonon scattering, and unchanged in the relaxation-time approximation.", "Our own correction for the longest sound waves, which phono3py's mesh samples poorly, gives 17% of the conductivity.", "The grains' walls are taken to scatter every phonon. The conductivity in grains includes 0.44 W/(m K) of tunnelling, which was calculated again with the walls' scattering added to the modes' widths. The values by axis within one grain include tunnelling.", "Tunnelling isn't calculated again for the mean values without four-phonon scattering and with one isotope of each element, but is held at 0.44 W/(m K).", "By the fitted force constants, the lowest optical mode at Γ is 96 cm⁻¹, moving the atoms mostly perpendicular to c, with 45% of its kinetic energy on Mn, 28% on Sn and 27% on O (11% on O3); and the lowest mode of the waves that double the cell, at A, is 59 cm⁻¹, moving the atoms mostly perpendicular to c, with 41% of its kinetic energy on Mn, 29% on O (11% on O3) and 29% on Sn. A mode can be low because its atoms are heavy, so these shares needn't show which atom is held most loosely.", "A separate calculation of its harmonic spectrum, by frozen waves, found no imaginary mode at its own wavevectors."]}, "run_times": {"this_property": ["Drawing of randomly displaced supercells: 2 s on 4 vCPUs (AMD EPYC).", "r²SCAN+U single point, 62 runs (spin-polarised): from 22 s (72 atoms, 2×2×2 k-mesh) to 73 s (120 atoms, 6 k-points) on 16 vCPUs (AMD EPYC), summing to 45 min.", "PBEsol+U single point, 2 runs (24 atoms, spin-polarised): 21 s (48 k-points) and 53 s (196 k-points) on 4 vCPUs (AMD EPYC).", "PBEsol+U relaxation (24 atoms, 48 k-points, spin-polarised, 6 steps): 14 s on 16 vCPUs (AMD EPYC).", "PBEsol+U single point with band energies, 2 runs (24 atoms, 196 k-points, spin-polarised): 25 s (bands at 28 k-points) and 36 s (bands at 49 k-points) on 16 vCPUs (AMD EPYC).", "PBEsol+U DFPT permittivity and Born charges with their ground state (24 atoms, 75 k-points, further k-points of its own for the field's response, spin-polarised): 48 s on 16 vCPUs (AMD EPYC).", "phono3py and FourPhonon, phonon Boltzmann transport with three-phonon scattering and randomly sampled four-phonon processes, after a fit of force constants to given forces (24 atoms, 245 three-phonon q-points): 4.0 min on 16 vCPUs (AMD EPYC).", "Together these used 14 vCPU-hours."]}}